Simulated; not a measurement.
{"material": "amorphous Ga₀.₇La₀.₃O₁.₂₉N₀.₁₄ on GaN", "family": "amorphous insulators on GaN and silicon carbide", "design": {"channel": "GaN", "host": "Ga", "guest": "La", "share": 0.3, "nitrogen": 0.1}, "what": "one cell of amorphous Ga₀.₇La₀.₃O₁.₂₉N₀.₁₄", "formula": "Ga33La14N7O60", "method": "Quenched from the melt with the learned potential PET-MAD, which also gave the vibrations, and relaxed with its cell in r²SCAN (our DFT code). The gap with vibrations is from one snapshot, so its difference from the gap at rest is noisy. A gap is at Γ. It passes over one filled level for every 20 anions, and up to as many empty ones that are spread over fewer than ten atoms. The optical permittivity is from r²SCAN in VASP.", "check_against_measurements": {"summary": "Barriers for holes were compared with 18 photoemission values from three groups, mostly of simple oxides on GaN. A change of insulator within one group's values was 0.63 eV off, against 1.03 eV for predicting no change, but among the metal oxides alone it was hardly better than predicting no change. Barriers for electrons failed the same check (1.6 eV off, no better than no change), and oxynitrides, the interface's own dipole and the other properties are unchecked.", "properties": {"barrier for holes": {"bar": "missed, with an error in a change of 0.63 eV, where 0.5 was allowed and predicting no change gives 1.03", "least_change_taken_as_resolved": "0.65 eV"}}, "failed": {"barrier for electrons": "an error in a change of 1.63 eV, against a bar of 0.50 and 1.60 for predicting no change"}}, "known_limit": "Against 12 measured cases on GaN and SiC, ten of this method's conduction edges were within about 0.8 eV, as often high as low. MgO's was about 3 eV too low, and that of an oxide of Al and Ti 1.5 eV too high. So a change in the barrier for electrons between insulators was no better than predicting none.", "caveats": ["By our own rule, a cell is partly crystallised if its cations' strongest Bragg peak is over half a perfect crystal's. Glassy ones have 0.15 to 0.4 of it, and some lie between.", "The hybrid's gaps of these glasses can miss those of real films by about 2 eV either way. Silica's is 9.9 eV against a measured 8.9 (Afanas'ev and Stesmans, 2000), and MgO's barriers on GaN are 2.3 eV for holes and 0.1 for electrons, against a measured 1.2 and 2.8 (Supardan and colleagues, 2019)."], "quench_ps": 15.0, "partly_crystallised": false, "density_g_cm3": 5.184, "optical_permittivity_zz": 3.568, "gap_ev": {"r2scan": 2.963, "hse06": 3.933, "dielectric_dependent_pbe0": 4.935, "dielectric_dependent_pbe0_with_vibrations": 4.764}, "cations": {"Ga": {"anions_around": 4.121, "median_bond_angstrom": 1.874}, "La": {"anions_around": 6.357, "median_bond_angstrom": 2.481}}, "largest_force_left_ev_angstrom": 0.028, "structure_from_learned_potential": {"lattice_angstrom": [[11.931, 0.0, 0.0], [0.0, 11.931, 0.0], [0.0, 0.0, 11.931]], "sites_fractional": [["Ga", 0.884, 0.1337, 0.0442], ["O", 0.327, 0.2539, 0.7935], ["O", 0.964, 0.6193, 0.3407], ["O", 0.3619, 0.3792, 0.0121], ["O", 0.7378, 0.5819, 0.8946], ["O", 0.0499, 0.864, 0.7109], ["Ga", 0.6043, 0.9302, 0.1829], ["Ga", 0.9845, 0.5691, 0.0947], ["O", 0.49, 0.8808, 0.2667], ["La", 0.2196, 0.9183, 0.5949], ["O", 0.9652, 0.5034, 0.9577], ["O", 0.8948, 0.0901, 0.6817], ["La", 0.2114, 0.2631, 0.4453], ["La", 0.6372, 0.8693, 0.9183], ["La", 0.0984, 0.0167, 0.2635], ["O", 0.7598, 0.0223, 0.5163], ["O", 0.7191, 0.6447, 0.4302], ["La", 0.3496, 0.7324, 0.3361], ["O", 0.8869, 0.5123, 0.5257], ["O", 0.766, 0.717, 0.6897], ["Ga", 0.3707, 0.6877, 0.769], ["Ga", 0.1765, 0.3406, 0.7482], ["O", 0.0432, 0.3834, 0.4312], ["O", 0.1574, 0.8069, 0.2816], ["Ga", 0.3104, 0.5026, 0.9227], ["Ga", 0.3893, 0.236, 0.9352], ["O", 0.3149, 0.5428, 0.4333], ["N", 0.1057, 0.204, 0.7245], ["O", 0.9535, 0.2051, 0.2718], ["O", 0.0418, 0.4436, 0.1888], ["O", 0.3357, 0.2716, 0.2979], ["O", 0.4908, 0.1812, 0.1752], ["La", 0.9167, 0.1582, 0.4937], ["O", 0.374, 0.5539, 0.6811], ["Ga", 0.2626, 0.5413, 0.5787], ["Ga", 0.0482, 0.5199, 0.8338], ["O", 0.3821, 0.2963, 0.5337], ["O", 0.2293, 0.9966, 0.831], ["O", 0.5023, 0.6134, 0.313], ["Ga", 0.0336, 0.7208, 0.6544], ["Ga", 0.0336, 0.4697, 0.5646], ["O", 0.6805, 0.9692, 0.7652], ["Ga", 0.8278, 0.9195, 0.2069], ["O", 0.1796, 0.9127, 0.0485], ["N", 0.1873, 0.4583, 0.8426], ["O", 0.556, 0.6941, 0.0238], ["Ga", 0.8042, 0.2491, 0.2482], ["Ga", 0.2412, 0.1262, 0.7512], ["O", 0.3248, 0.7227, 0.1434], ["O", 0.5613, 0.2043, 0.6438], ["Ga", 0.8675, 0.6532, 0.4629], ["Ga", 0.666, 0.0725, 0.408], ["Ga", 0.8309, 0.3946, 0.704], ["La", 0.802, 0.4049, 0.0041], ["O", 0.9251, 0.9988, 0.1147], ["Ga", 0.46, 0.4911, 0.3972], ["N", 0.3158, 0.6579, 0.9136], ["O", 0.7356, 0.2109, 0.3825], ["Ga", 0.4115, 0.9902, 0.3478], ["Ga", 0.486, 0.2408, 0.3196], ["Ga", 0.2995, 0.9761, 0.9687], ["O", 0.1191, 0.6099, 0.585], ["Ga", 0.0119, 0.745, 0.2623], ["O", 0.8466, 0.2887, 0.8233], ["O", 0.6914, 0.4593, 0.684], ["O", 0.3148, 0.7778, 0.6617], ["O", 0.3214, 0.0843, 0.6205], ["O", 0.8394, 0.8225, 0.8869], ["O", 0.4955, 0.4835, 0.8747], ["N", 0.0388, 0.7148, 0.105], ["N", 0.5064, 0.1043, 0.4143], ["O", 0.534, 0.7078, 0.7864], ["O", 0.6102, 0.0101, 0.0508], ["O", 0.1858, 0.4034, 0.5999], ["O", 0.9299, 0.8675, 0.3065], ["O", 0.3386, 0.8954, 0.4445], ["Ga", 0.4046, 0.7377, 0.0125], ["O", 0.6241, 0.4641, 0.0838], ["La", 0.8357, 0.903, 0.6524], ["La", 0.4861, 0.3835, 0.6912], ["La", 0.0172, 0.8948, 0.919], ["O", 0.2998, 0.037, 0.2538], ["O", 0.7177, 0.8246, 0.1456], ["La", 0.6138, 0.6531, 0.6047], ["La", 0.6676, 0.6234, 0.1986], ["O", 0.4226, 0.8857, 0.9665], ["O", 0.1612, 0.1947, 0.185], ["O", 0.5492, 0.3761, 0.3411], ["O", 0.8208, 0.4011, 0.2971], ["O", 0.8351, 0.5612, 0.1315], ["O", 0.982, 0.4372, 0.7124], ["O", 0.8171, 0.2885, 0.5914], ["Ga", 0.5858, 0.6062, 0.8965], ["Ga", 0.6052, 0.1656, 0.0683], ["O", 0.9399, 0.7637, 0.539], ["O", 0.1026, 0.0865, 0.4457], ["La", 0.7128, 0.4035, 0.4666], ["N", 0.7539, 0.2118, 0.1027], ["Ga", 0.4454, 0.1563, 0.5565], ["O", 0.9279, 0.0756, 0.9044], ["Ga", 0.9614, 0.4612, 0.3223], ["Ga", 0.1831, 0.7742, 0.122], ["Ga", 0.8316, 0.6805, 0.8253], ["Ga", 0.318, 0.1707, 0.1747], ["N", 0.5501, 0.2457, 0.9379], ["O", 0.5396, 0.4919, 0.5312], ["O", 0.3216, 0.1253, 0.0184], ["O", 0.967, 0.2657, 0.0355], ["Ga", 0.522, 0.3918, 0.0033], ["La", 0.7072, 0.1532, 0.7472], ["O", 0.9851, 0.6574, 0.7903], ["Ga", 0.9662, 0.1784, 0.792], ["Ga", 0.0441, 0.2872, 0.1636], ["O", 0.7095, 0.003, 0.2749]]}, "structure_after_r2scan": {"lattice_angstrom": [[11.408, 0.111, 0.25], [0.111, 12.029, -0.042], [0.25, -0.042, 12.386]], "sites_fractional": [["Ga", 0.8901, 0.1361, 0.0461], ["O", 0.3598, 0.2271, 0.7979], ["O", 0.9495, 0.6337, 0.3428], ["O", 0.3575, 0.3698, 0.0058], ["O", 0.7459, 0.5599, 0.8703], ["O", 0.0273, 0.8863, 0.7272], ["Ga", 0.5964, 0.935, 0.1809], ["Ga", 0.9921, 0.5704, 0.0897], ["O", 0.4842, 0.8792, 0.2693], ["La", 0.191, 0.9396, 0.5798], ["O", 0.9782, 0.512, 0.9549], ["O", 0.8655, 0.1009, 0.6816], ["La", 0.1968, 0.2713, 0.4335], ["La", 0.6459, 0.8662, 0.9211], ["La", 0.0953, 0.018, 0.255], ["O", 0.767, 0.0167, 0.502], ["O", 0.7557, 0.7598, 0.5094], ["La", 0.3508, 0.729, 0.3279], ["O", 0.8576, 0.5501, 0.5381], ["O", 0.7584, 0.7452, 0.742], ["Ga", 0.3419, 0.673, 0.7556], ["Ga", 0.1338, 0.341, 0.7281], ["O", 0.0426, 0.416, 0.4186], ["O", 0.1632, 0.808, 0.2754], ["Ga", 0.3113, 0.486, 0.9108], ["Ga", 0.3953, 0.2236, 0.9393], ["O", 0.314, 0.5415, 0.4253], ["N", 0.1026, 0.1912, 0.7259], ["O", 0.9644, 0.2128, 0.2723], ["O", 0.0442, 0.446, 0.1826], ["O", 0.3316, 0.2733, 0.2972], ["O", 0.4982, 0.1731, 0.1897], ["La", 0.9131, 0.1491, 0.5012], ["O", 0.3523, 0.5535, 0.6583], ["Ga", 0.2402, 0.5327, 0.5609], ["Ga", 0.065, 0.5305, 0.8311], ["O", 0.3686, 0.2862, 0.5338], ["O", 0.2223, 0.0061, 0.8511], ["O", 0.5182, 0.6103, 0.3083], ["Ga", 0.0725, 0.7353, 0.6693], ["Ga", 0.0, 0.4668, 0.5609], ["O", 0.67, 0.9746, 0.7766], ["Ga", 0.8267, 0.9199, 0.199], ["O", 0.1826, 0.9119, 0.0571], ["N", 0.198, 0.4418, 0.8194], ["O", 0.56, 0.6835, 0.9916], ["Ga", 0.8079, 0.2559, 0.2543], ["Ga", 0.2484, 0.1244, 0.7608], ["O", 0.3404, 0.7157, 0.1329], ["O", 0.5722, 0.2122, 0.6265], ["Ga", 0.8983, 0.6901, 0.4804], ["Ga", 0.6681, 0.0663, 0.4031], ["Ga", 0.8308, 0.385, 0.7137], ["La", 0.8131, 0.3989, 0.0001], ["O", 0.9308, 0.0027, 0.1136], ["Ga", 0.4698, 0.4958, 0.3967], ["N", 0.3023, 0.6429, 0.9044], ["O", 0.7404, 0.2063, 0.3857], ["Ga", 0.4059, 0.9852, 0.3588], ["Ga", 0.4835, 0.2361, 0.3294], ["Ga", 0.3033, 0.9752, 0.973], ["O", 0.0955, 0.5985, 0.584], ["Ga", 0.0114, 0.7475, 0.2592], ["O", 0.8372, 0.2814, 0.8236], ["O", 0.6832, 0.4304, 0.6816], ["O", 0.237, 0.764, 0.6794], ["O", 0.3278, 0.0694, 0.6307], ["O", 0.8471, 0.8021, 0.9356], ["O", 0.4927, 0.4693, 0.8642], ["N", 0.0449, 0.7106, 0.1121], ["N", 0.5018, 0.0994, 0.418], ["O", 0.5138, 0.6841, 0.7628], ["O", 0.613, 0.011, 0.0527], ["O", 0.1636, 0.3932, 0.5866], ["O", 0.9304, 0.8754, 0.2976], ["O", 0.3304, 0.8859, 0.4496], ["Ga", 0.3989, 0.7257, 0.9911], ["O", 0.6225, 0.4614, 0.0697], ["La", 0.826, 0.901, 0.645], ["La", 0.4644, 0.3874, 0.6763], ["La", 0.0222, 0.8976, 0.9192], ["O", 0.2985, 0.0398, 0.2662], ["O", 0.7133, 0.8246, 0.1461], ["La", 0.6579, 0.6409, 0.6176], ["La", 0.6562, 0.626, 0.1632], ["O", 0.4244, 0.874, 0.9579], ["O", 0.1684, 0.1891, 0.1717], ["O", 0.551, 0.3674, 0.3527], ["O", 0.8152, 0.4069, 0.306], ["O", 0.8354, 0.5533, 0.1271], ["O", 0.9809, 0.4445, 0.7244], ["O", 0.8855, 0.327, 0.5774], ["Ga", 0.5855, 0.5951, 0.8681], ["Ga", 0.6129, 0.1652, 0.0784], ["O", 0.9964, 0.7906, 0.5442], ["O", 0.1021, 0.0795, 0.4498], ["La", 0.7136, 0.3861, 0.476], ["N", 0.7607, 0.2184, 0.1142], ["Ga", 0.4451, 0.152, 0.5598], ["O", 0.9134, 0.0738, 0.9069], ["Ga", 0.9572, 0.477, 0.3119], ["Ga", 0.1917, 0.7732, 0.1221], ["Ga", 0.8462, 0.68, 0.8466], ["Ga", 0.3284, 0.1646, 0.1793], ["N", 0.5628, 0.2377, 0.95], ["O", 0.5496, 0.5023, 0.524], ["O", 0.3434, 0.1132, 0.0294], ["O", 0.9803, 0.2641, 0.0337], ["Ga", 0.5236, 0.3864, 0.9922], ["La", 0.6718, 0.1555, 0.7742], ["O", 0.0059, 0.6696, 0.7968], ["Ga", 0.9545, 0.162, 0.7891], ["Ga", 0.0523, 0.2902, 0.1595], ["O", 0.7043, 0.0073, 0.2669]]}, "run_times": ["r²SCAN and HSE06 on the channel's crystal in our DFT code (4 atoms): 11 s on 16 vCPUs (Intel Xeon).", "melt, quench and vibrations of the glass with PET-MAD, 6 runs (114 atoms): 2,826 to 3,160 s each on 4 vCPUs (AMD EPYC).", "r²SCAN relaxation of the glass in our DFT code, 6 runs (114 atoms): 248 to 647 s each on 16 vCPUs (AMD EPYC, Intel Xeon).", "levels of the glass in our DFT code, once with HSE06 and twice with dielectric-dependent PBE0, 6 runs (114 atoms): 462 to 918 s each on 16 vCPUs (AMD EPYC, Intel Xeon).", "melt and quench of the insulator on the channel with PET-MAD, 10 runs (298 atoms): 1,394 to 3,611 s each on 16 vCPUs (AMD EPYC).", "r²SCAN relaxation of the stack in our DFT code, 10 runs (388 atoms): 368 to 933 s each on 16 vCPUs (AMD EPYC, Intel Xeon)."]}